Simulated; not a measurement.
{"fragment": "H", "formula": "H", "covered_by": "PF3*, 3 in the cell, or 3.1 a nm²", "face": "CsCl-type RuSi(110)", "about": "Part of a network of reactions for the thermal atomic layer deposition of RuSi on itself. The slab was cut from the crystal at rev-vdW-DF2's lattice (a = 2.931 Å), and is 6.3 Å thick, with its lowest 50% of atoms held and Ru and Si outermost. In rev-vdW-DF2 it had the lowest surface energy of 8 endings of 5 low-index faces that aren't polar, each in its smallest cell, at chemical potentials midway between those of the film's equilibria with its two neighbouring solids. In rev-vdW-DF2's tests of this slab with Cl, CO and an adatom, a finer k-mesh than the energies' moved an energy of adsorption by up to 0.03 eV (1.5%), a wider cell (where the site was the same) by 0.02 eV (1.1%), and more held layers by 0.04 eV (2.2%), where the percentages are of those energies' mean size. The film is taken to be this form of the crystal, though it may grow in another, or be amorphous.", "method": "Plane-wave PAW DFT in our DFT code. rev-vdW-DF2 made the structures and vibrations, from starts that learned potentials proposed, and r²SCAN+rVV10, optB88-vdW and RPBE are single points on those structures. optB88-vdW is close kin to rev-vdW-DF2, so their agreement shows little. RPBE has no dispersion, so it binds large fragments too weakly, to the slab and to each other. A star marks what is adsorbed. Energies are electronic, with no zero-point energy unless they say so. PET-MAD ran with D3 dispersion. The slab is Ru32Si32, with its lowest 32 atoms held, in a cell of 0.97 nm² by 22.5 Å, with a dipole correction. Its k-mesh is 2×2 shifted for structures and 3×3 for energies, which are extrapolated from a Gaussian smearing of 0.2 eV. Each energy had a search for lower electronic states. rev-vdW-DF2's also tested for a magnet, and the other methods have spin only where it found one. In a bond or a structure the slab's atoms are marked (s) and the layer's (l), and z is from the slab's highest atom under the layer alone. Atoms count as bonded within 1.22 times the sum of their covalent radii plus 0.1 Å, and hollows of different stacking aren't told apart. Wavenumbers are with the slab held still, so by the reduced mass the stretch of a bond to one of its atoms is too low, by up to about half where that atom is much the lighter. The layer is held still too, so the stretch of a heavy atom's bond to one of its light atoms can be several times too low. The layer's copies are spectators, and whatever the equation names is added to them. Every structure has that same count, which stay whole on the slab but are arranged anew, and its energy is taken against the layer alone, as its own search arranged it, which needn't be the lowest way. What is added can squeeze the spectators into the rest of a small cell, which can cost more than on a wide face at this coverage. Only a metal atom that is added, bare or in a complex, may bond to spectators, and not if one of its ligands is their like. Any other bond to one counts as another species, and so as another step. Whether such a layer would form, or last at a process's temperature, isn't tested here.", "the_layer_alone_in_rev-vdW-DF2": {"copies_by_their_bonds": {"P to 1 Ru": 3}}, "known_errors": ["Against 9 binding energies of H, O and small molecules on Ru, Rh and Ir, derived from measurements, the mean absolute error was 0.33 eV (29% of the mean size) in rev-vdW-DF2, 0.49 (43%) in r²SCAN+rVV10, 0.33 (29%) in optB88-vdW and 0.29 (25%) in RPBE. In rev-vdW-DF2, all of them were too strong. RPBE's error is mostly that of NH₃ and two alkanes, which it binds too weakly or not at all. In rev-vdW-DF2, 7 differences between them of over 0.2 eV (0.61 on average) were 25% off, and 100% had the right sign. So rev-vdW-DF2 missed our pass mark (0.2 eV and 25%, with differences under 50% off and 85% right in sign). Trends between faces are barely tested. No measured case had a halogen, a precursor or a large ligand, or was on Mo or a compound.", "That check is of clean faces. Among spectators only two values were checked, water's binding among O on Ru and CO's barrier to burning among O on Rh (with 0.44 of a layer, against the measured 0.5), and the mean absolute error was 0.18 eV (20% of the mean size) in rev-vdW-DF2, 0.33 (37%) in r²SCAN+rVV10, 0.18 (21%) in optB88-vdW and 0.27 (30%) in RPBE. These are too few for a pass.", "A lower arrangement may exist. A fragment that is no step's reactant has seldom had such a start.", "Of 161 random states and tops on covered faces, a search twice as long from another seed found one lower by over 0.1 eV for 29 (18%), by 1.12 eV at most, and only a higher one for 25. It found one for 1 of the 2 that had none.", "In 14 random cases with no spin in the narrower cells, VASP's r²SCAN+rVV10 gave the saddles' heights over their two ends within 0.008 eV of this program's on average (1.0% of their mean size), and 0.04 eV at worst."], "search": "The learned potential PET-MAD relaxed 72 starts, and then 32 changes to the lowest. Another learned potential relaxed the lowest again. DFT relaxed 5 of the proposed structures.", "reaction": "0.5 H2(g) → H*", "its_energy_eV": {"covered": {"rev-vdW-DF2": -0.23, "r²SCAN+rVV10": -0.32, "optB88-vdW": -0.2, "RPBE": -0.02, "range": "0.30 eV, 156% of their mean size (0.12 eV without RPBE)", "signs": "too near zero to tell"}, "clean": {"rev-vdW-DF2": -0.22, "r²SCAN+rVV10": -0.28, "optB88-vdW": -0.19, "RPBE": -0.09}}, "rise_from_the_clean_face_eV": {"rev-vdW-DF2": -0.01, "r²SCAN+rVV10": -0.04, "optB88-vdW": -0.01, "RPBE": 0.07, "range": "0.11 eV, of values near zero (0.03 eV without RPBE)", "signs": "differ, but only by RPBE's"}, "in_rev-vdW-DF2": {"bonded": "H to 1 Ru", "bonded_on_the_clean_face": "H to 1 Ru", "bonds_to_the_slab_Å": {"H1–Ru(s)": [1.64]}, "bader_charge_e": -0.17, "work_function_eV": {"the_layer_alone": 5.3, "with_it": 5.37}, "wavenumbers_cm-1": "272 656 1861", "to_the_nearest_spectators_Å": ["H1–P(l) 3.10", "H1–P(l) 3.13", "H1–F(l) 3.14"], "structure_Å": "H1 0.00 0.00 1.46; Ru(s) 0.07 -0.05 -0.18; P(l) 1.80 2.41 2.19; P(l) -1.65 -2.55 2.19; F(l) -2.29 1.46 3.02"}, "run_times": ["a search for a fragment's layers with the learned potential PET-MAD (96 atoms): 1,677 s on 16 vCPUs (AMD EPYC).", "anneals by molecular dynamics, and relaxations with a learned potential, and not DFT (76 atoms): 158 s on one shared H100.", "relaxations with a learned potential, and not DFT, 2 runs (76 to 77 atoms): 2 s each on one shared H100.", "rev-vdW-DF2 relaxation of a slab in our DFT code, 10 runs (76 to 77 atoms): 40 to 110 s each on 16 vCPUs (AMD EPYC, Intel Xeon).", "rev-vdW-DF2 single point on a slab in our DFT code, with a search for lower electronic states, 3 runs (76 to 77 atoms): 17 to 396 s each on 16 vCPUs (AMD EPYC, Intel Xeon).", "a search for a fragment's poses with the learned potential PET-MAD (65 atoms): 61 s on 16 vCPUs (AMD EPYC).", "a search for a fragment's poses among spectators with the learned potential PET-MAD (77 atoms): 171 s on 16 vCPUs (AMD EPYC).", "r²SCAN+rVV10 single point on a slab in our DFT code, with a search for lower electronic states, 2 runs (76 to 77 atoms): 152 to 161 s each on 16 vCPUs (AMD EPYC).", "optB88-vdW single point on a slab in our DFT code, with a search for lower electronic states, 2 runs (76 to 77 atoms): 66 to 138 s each on 16 vCPUs (Intel Xeon).", "RPBE single point on a slab in our DFT code, with a search for lower electronic states, 2 runs (76 to 77 atoms): 33 s each on 16 vCPUs (AMD EPYC, Intel Xeon).", "rev-vdW-DF2 force constants of an adsorbate by finite differences in our DFT code (77 atoms): 140 s on 16 vCPUs (Intel Xeon)."]}